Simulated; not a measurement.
{"formula": "SrZnCoF6", "space_group": "P-31c", "property": "magnetic ordering temperature, exchange couplings and magnons", "method": {"name": "r²SCAN+U (U = 2.3 eV on Co) fit to collinear orders' energies, with a classical Monte Carlo", "program": "The DFT code and UppASD 6.0.2", "known_error": "On oxides and fluorides with a U it was mostly too low, and came within a quarter of the measured ordering temperature for 7 of 9 in our first test but only 1 of 11 in a second, where it gave 0.1 to 2 times the measured one, and it was far too high for a ferromagnetic iodide."}, "notes": ["These values belong to the calculated collinear order, which may well not be the real one, and another order would have others.", "The couplings are from the energies of collinear orders, with the relaxed crystal held. 10 runs were made, in cells of up to 36 atoms. The k-meshes have 24 to 48 points.", "The remaining notes are on the crystal's structure and ground state.", "In our tests on five chlorides and bromides, the gap in r²SCAN with a U was up to 1.5 eV too narrow. We have tested no fluoride, whose gap may be several eV too narrow.", "r²SCAN+U can choose the wrong magnetic order, or give one to a crystal that really has none."], "caution": "The crystal's structure or ground state is in some doubt; see the notes after the results.", "values": {"curie_temperature_K": null}, "structure": {"cell": {"a": 5.343, "c": 10.37}, "sites": [["Sr", "2b", 0, 0, 0], ["Zn", "2c", "1/3", "2/3", 0.25], ["Co", "2d", "2/3", "1/3", 0.25], ["F", "12i", -0.0018, 0.3602, 0.6434]], "relaxed_in": "r²SCAN+U (U = 2.3 eV on Co)", "starting_structure": "a calculated one from the Alexandria database"}, "ground_state": {"method": "r²SCAN+U", "program": "dft", "energy_above_hull_meV_per_atom": 21, "magnetic_order": "ferromagnetic", "kind_of_order_is_decided_in_this_method": false}, "notes_on_the_results": {"notes": ["They are fitted to E = −Σ J e·e over pairs of unit vectors, so a positive J favours parallel spins. There are 3 couplings, out to 8.1 Å, which take in those of longer bonds. The fit misses the energies by 0.00 meV per spin, where those energies span 0.03 meV per spin. The spins are Co 3.0 μB, by the orders' net moments.", "No coupling reaches 0.01 meV, so its spins are as good as free, and there are no values.", "The remaining notes are on the crystal's structure and ground state.", "The magnetic order is undecided, since the lowest states are too close to rank with confidence."]}, "run_times": {"this_property": ["r²SCAN+U single point, 2 runs (18 atoms, 48 k-points, spin-polarised): 20 to 28 s each on 4 vCPUs (AMD EPYC).", "r²SCAN+U single point, 8 runs (36 atoms, spin-polarised): from 14 s to 29 s (both of those: 24 k-points) on 16 vCPUs (AMD EPYC), summing to 2.4 min.", "Together these used 41 vCPU-minutes."]}}